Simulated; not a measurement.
{"formula": "Na3Sc2IrO6", "space_group": "C2/m", "property": "effective masses", "method": {"name": "r²SCAN without spin–orbit coupling or phonons, as the bare bands' conductivity masses, averaged over each edge's carriers at 300 K", "program": "The DFT code and BoltzTraP2 26.3.1"}, "notes": ["A carrier's mass is the harmonic mean over directions.", "The distance to the next band is the least at one k-point, among the states within 0.1 eV of the edge.", "Spin–orbit coupling on its heavy atoms can change the masses markedly.", "Coordinates of k are in the reciprocal axes of the conventional cell.", "The remaining notes are on the crystal's structure and ground state.", "In our tests on compounds of Rh, Ir, Pd, Pt or Au with oxygen or a halogen, the gap in r²SCAN was typically 30 to 50% narrower than HSE06's, which may itself be too wide.", "With spin–orbit coupling a gap in r²SCAN is usually too narrow, so it needn't be nearer the real one than the gap without."], "caution": "Some of these results are doubtful; see the notes after them.", "values": {"electron_mass_mₑ": 3.0, "electron_masses_by_direction_mₑ": {"at 18° from the normal to the bc plane": 2.0, "along b": 3.8, "at 18° from c": 4.0}, "electron_density_of_states_mass_mₑ": 7.7, "effective_density_of_conduction_states_at_300_K_per_cm3": 5.4e+20, "conduction_bottom_at": "near k = (0.22, 0.83, 0.3)", "distance_to_the_next_conduction_band_eV": 0.02, "hole_mass_mₑ": 4.4, "hole_masses_by_direction_mₑ": {"at 5° from a": 3.8, "along b": 4.3, "at 5° from the normal to the ab plane": 5.3}, "hole_density_of_states_mass_mₑ": 6.3, "effective_density_of_valence_states_at_300_K_per_cm3": 4e+20, "valence_top_at": "zone-boundary point k = (0, 1, 0)", "distance_to_the_next_valence_band_eV": 0.05}, "structure": {"cell": {"a": 5.374, "b": 9.295, "c": 5.699, "beta": 108.21}, "sites": [["Na", "2a", 0, 0, 0], ["Na", "4g", 0, 0.3377, 0], ["Sc", "4h", 0, 0.167, 0.5], ["Ir", "2d", 0, 0.5, 0.5], ["O", "4i", 0.2353, 0, 0.7098], ["O", "8j", 0.2373, 0.3329, 0.7109]], "relaxed_in": "r²SCAN", "starting_structure": "a calculated one, made by putting other elements into a structure from the Materials Project or the Crystallography Open Database and relaxing it with the learned potential PET-OMat"}, "ground_state": {"method": "r²SCAN", "program": "dft", "energy_above_hull_meV_per_atom": 23, "magnetic_order": "none"}, "notes_on_the_results": {"notes": ["HSE06 puts the conduction bottom near k = (0.47, 0, −0.43), so the electrons' masses may differ from these."], "on_the_method": {"known_error": "We have no test on bands as narrow as its holes', whose masses depend strongly on the functional, and whose real carriers often hop as small polarons."}}, "run_times": {"this_property": ["r²SCAN single point with band energies, 5 runs (12 atoms, 84 k-points): from 6 s (bands at 129 k-points) to 29 s (bands at 320 k-points) on 16 vCPUs, summing to 59 s.", "r²SCAN single point with band energies (12 atoms, 84 k-points, bands at 1 k-point): 10 s on 4 vCPUs (Intel Xeon).", "BoltzTraP2, band interpolation and Boltzmann transport (12 atoms, 5 bands, 583 irreducible k-points): 10 s on 4 vCPUs (Intel Xeon).", "Together these used 17 vCPU-minutes."]}}